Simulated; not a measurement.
{"formula": "C9H8BrNO2", "space_group": "P-1", "property": "relaxed structure and formation energy", "method": {"name": "r²SCAN+rVV10", "program": "dft", "known_error": "On molecular and organic crystals with hydrogen in our tests, none with a Hubbard U, it put 14 formation energies 0.1 eV per atom below their measured enthalpies, and made volumes 5% too small, on average. Its competing phases and elements may have used any of our builds. Put on one zero, their energies agreed within 0.13 meV per atom in nine of ten, but about one magnetic run in fifty ended in another state."}, "notes": ["The hull is built from a list of measured and predicted phases of these elements, in the same method. Most of those were relaxed by a learned potential and then loosely by DFT, which in a few left the potential's cell as it was.", "The formation energy leaves out zero-point energy, which matters with so much hydrogen.", "The cohesive energy is relative to free atoms, and not to free molecules.", "An organic compound can lie far above the hull and still keep, since its bonds change only over high barriers.", "The groups are judged by their atoms' distances, and leave out bonds to metals.", "A label such as C1 counts that element's sites, in the structure's order.", "The formation energy is relative to graphite, H₂ molecules, O₂ molecules, N₂ molecules and solid Br₂.", "Our list of phases has no other structure of this formula, so none was compared."], "caution": "Some of these results are doubtful; see the notes after them.", "values": {"formation_energy_eV_per_atom": -0.051, "energy_above_hull_meV_per_atom": 425, "cohesive_energy_eV_per_atom": 4.82, "band_gap_eV": 1.98, "gap_is_direct": false, "least_direct_gap_eV": 2.06, "density_g_per_cm3": 1.91, "volume_Å3_per_atom": 10.04, "magnetic_order": "none", "covalent_groups_of_non_metals_per_formula_unit": {"C9H8BrNO2": 1}, "dimensions_of_bonding": 0, "is_polar": false, "nearest_neighbours_Å": {"C–H": 1.08, "O–N": 1.23, "C–C": 1.35, "C–Br": 1.89}, "neighbours": {"C1": "3 C (2 at 1.41 and 1 at 1.44 Å)", "C2, C4, C6, C7 and C9": "1 H at 1.08 to 1.09 Å and 2 C at 1.35 to 1.44 Å (C–C–C 119 to 129°)", "C3": "3 H at 1.09 Å and 1 C at 1.48 Å", "C5": "2 C at 1.35 and 1.48 Å and 1 N at 1.46 Å", "C8": "2 C at 1.39 Å (121° apart) and 1 Br at 1.89 Å", "H1, H2, H3, H4, H5, H6, H7 and H8": "1 C at 1.08 to 1.09 Å", "O1 and O2": "1 N at 1.23 to 1.24 Å", "N": "2 O at 1.23 and 1.24 Å (122° apart) and 1 C at 1.46 Å", "Br": "1 C at 1.89 Å"}, "lowest_mixture_of_other_formulas": [{"formula": "C", "share_of_atoms": 0.429}, {"formula": "H2O", "space_group": "R-3", "share_of_atoms": 0.286, "formation_energy_eV_per_atom": -1.067, "structure_is_from": "the Materials Project"}, {"formula": "NH4Br", "space_group": "P-43m", "share_of_atoms": 0.286, "formation_energy_eV_per_atom": -0.6, "structure_is_from": "the Materials Project"}], "energy_above_that_mixture_meV_per_atom": 425}, "measured": ["Measured at 296 K: a = 6.979 Å, b = 7.412 Å, c = 9.766 Å, α = 105.43°, β = 95.09° and γ = 104.32° (Li, Acta Crystallographica E, 2009; COD 2224542). The relaxed volume is 9.4% smaller. In the measured cell, the relaxed fractional coordinates put every atom but H within 0.17 Å of its measured place, and every H within 0.38 Å. A measured place of H is often rough, above all where it was found with X-rays, which hardly see H and put it too near the atom that it is bonded to. One C atom's 2 nearest C in the measured crystal lie at a mean of 1.36 Å, and in the relaxed one the same atoms lie at a mean of 1.39 Å. Either the calculation or the measurement may be at fault, since published coordinates are often much less sure than the cell.", "Measured: volume 11.08 Å³/atom (296 K, diffraction)."], "structure": {"cell": {"a": 6.844, "b": 6.886, "c": 9.593, "alpha": 102.87, "beta": 95.34, "gamma": 104.39}, "sites": [["C", "2i", 0.0033, 0.2759, 0.0615], ["C", "2i", 0.0317, 0.6863, 0.6839], ["C", "2i", 0.0944, 0.8651, 0.2844], ["C", "2i", 0.0889, 0.3236, 0.2083], ["C", "2i", 0.105, 0.2293, 0.8123], ["C", "2i", 0.1441, 0.2882, 0.9584], ["C", "2i", 0.211, 0.7762, 0.9731], ["C", "2i", 0.2428, 0.7404, 0.7221], ["C", "2i", 0.3325, 0.7842, 0.866], ["H", "2i", 0.0383, 0.3466, 0.428], ["H", "2i", 0.0754, 0.9376, 0.3931], ["H", "2i", 0.1771, 0.7501, 0.2924], ["H", "2i", 0.1898, 0.9837, 0.2426], ["H", "2i", 0.2539, 0.3703, 0.2383], ["H", "2i", 0.285, 0.803, 0.0828], ["H", "2i", 0.3037, 0.3554, 1.0058], ["H", "2i", 0.4969, 0.8223, 0.8941], ["O", "2i", 0.2546, 0.2346, 0.6069], ["O", "2i", 0.4575, 0.3327, 0.8114], ["N", "2i", 0.2842, 0.268, 0.7399], ["Br", "2i", 0.4124, 0.7486, 0.5779]], "relaxed_in": "r²SCAN+rVV10", "before_relaxation": {"source": "a measured one from the Crystallography Open Database", "space_group": "P-1", "cell": {"a": 6.979, "b": 7.412, "c": 9.766, "alpha": 105.43, "beta": 95.09, "gamma": 104.32}, "sites": [["C", "2i", 0.0093, 0.2717, 0.057], ["C", "2i", 0.0299, 0.6901, 0.6943], ["C", "2i", 0.0777, 0.8501, 0.29], ["C", "2i", 0.0903, 0.3176, 0.2011], ["C", "2i", 0.113, 0.2341, 0.8125], ["C", "2i", 0.1487, 0.2846, 0.9539], ["C", "2i", 0.1976, 0.777, 0.9767], ["C", "2i", 0.2334, 0.7408, 0.7327], ["C", "2i", 0.3179, 0.784, 0.8723], ["H", "2i", 0.0273, 0.3391, 0.4015], ["H", "2i", 0.0528, 0.9165, 0.3825], ["H", "2i", 0.1349, 0.7476, 0.2987], ["H", "2i", 0.1694, 0.9409, 0.2555], ["H", "2i", 0.2288, 0.3544, 0.228], ["H", "2i", 0.2569, 0.8055, 0.072], ["H", "2i", 0.2835, 0.3367, 0.9949], ["H", "2i", 0.4565, 0.8183, 0.8976], ["O", "2i", 0.2659, 0.2391, 0.6109], ["O", "2i", 0.4589, 0.3281, 0.8125], ["N", "2i", 0.2924, 0.2689, 0.7408], ["Br", "2i", 0.402, 0.7493, 0.5903]]}}, "notes_on_the_results": {"notes": ["DFT reaches this structure both by itself and after a learned potential has taken the relaxation's first steps. No distortion of lower symmetry was looked for, except any that an order of spins or orbitals brings, so the crystal may be unstable against one.", "Its volume ends 9% smaller and its cell's b ends 7% shorter than in the measured structure from which it began. The calculation leaves out thermal and zero-point expansion.", "The strongest bonds, judged by their lengths, form separate C₉H₈O₂NBr groups, and the shortest contact between those is H–H at 2.32 Å. Between atoms other than H it is O–Br at 3.01 Å.", "No moments survive from a start with parallel spins.", "The band gap is indirect, from Γ to the zone-boundary point k = (0, 0, 0.5). The least direct gap lies at Γ. Here k is in the reciprocal axes of the conventional cell.", "In our tests on crystals of molecules, so narrow a gap in r²SCAN+rVV10 was typically 25 to 40% narrower than HSE06's, which may itself be too narrow."]}, "run_times": {"relaxation_and_ground_state": ["The learned potential PET-MAD, first guess at the structure, which DFT may not use (42 atoms): 29 s on 4 vCPUs (AMD EPYC).", "r²SCAN+rVV10 single point, 2 runs (42 atoms, 24 k-points, spin-polarised): 11 to 16 s each on 16 vCPUs (AMD EPYC).", "r²SCAN+rVV10 relaxation, 5 runs (42 atoms): from 10 s (24 k-points, 2 steps) to 25 s (24 k-points, 17 steps) on 16 vCPUs (AMD EPYC), summing to 91 s.", "r²SCAN+rVV10 single point with band energies, 2 runs (42 atoms, 24 k-points): 15 s (bands at 90 k-points) and 18 s (bands at 45 k-points) on 16 vCPUs (AMD EPYC).", "Together these used 42 vCPU-minutes."]}}